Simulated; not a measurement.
{"material": "HfO2 with Si on 6.25% of the cation sites, stress-free", "series": ["Fluorite oxides with 2 Si on cation sites, in a cell of 32 formula units, stress-free: the host changes", "HfO2 with n Si on cation sites, in a cell of 32 formula units, stress-free: the number n changes", "HfO2 with 2 X on cation sites, in a cell of 32 formula units, stress-free: the element X changes", "HfO2 with 2 Si on cation sites, in a cell of 32 formula units, stress-free: the dopants' arrangement changes"], "method": "Plane-wave PAW DFT in our DFT code, with static nuclei, in a neutral periodic cell of 32 formula units, Hf30Si2O64. Structures were searched with the learned potential PET-MAD, which also proposed the steps, and relaxed on r²SCAN+rVV10's forces at the k-point (¼, ¼, ¼). Values in r²SCAN, PBEsol and LDA are each relaxed again in that functional, on its own lattice, and HSE06's are single points on the r²SCAN+rVV10 structures. Energies, gaps and charges are taken on four k-points that include Γ, after a search for lower electronic states, which also tries spin in the main method, and in the others if the gap is narrow. A gap is between the last filled and the first empty level there, a defect's included. The smooth cutoff is centred at 570 eV, or 510 eV in HSE06. The cell's edges are free and its angles held, but for the monoclinic phase's own. The polar phase's long axis is a, its polar and spacer layers alternate along b, and its polar axis is c. Space groups are those of the pure oxides. Each phase was tested for a plateau by relaxing its atoms further, towards 0.001 eV/Å, and then its cell if they moved, and any fall of over 0.5 meV per formula unit was kept. The cations are in one fixed quasi-random arrangement. Coordinations are Hoppe's effective ones, with their weighted bond lengths. The search for the tetragonal phase leans against forms in which Hf and Zr lose their eighth bond, and of two searches for a sevenfold phase, one that keeps it whole is preferred to one that half collapses. Two cells' levels are lined up by the mean electrostatic potential at their O atoms. There is no vibrational, surface or interface energy.", "known_errors": ["The checks against measurements give mean differences, for r²SCAN+rVV10 unless another method is named. Our marks were set beforehand. A value's is in brackets, and changes between compositions or stresses have to be within 50% of their size, with 80% going the right way.", "The polar phase's lattice constants, against measured ones of HfO2 with Ce, Y or Zr and of ZrO2: 0.6% off on 16 values (mark 1%). This met our marks.", "The HSE06 gap, against a film of Hf0.5Zr0.5O2: 6% too high on 1 value (mark 10%). This met our marks.", "The tetragonal phase's energy over the monoclinic's at 0 K, against the heats of that change in hot HfO2 and ZrO2: 28% too high on 2 values (mark 30%); the change is 98% off. This missed our marks.", "Whether the dopants with which one lab found a high remanent polarisation (Y, La, Sr, Ba, Nd, Sm and Er) favour polar over monoclinic HfO2, at 6.25%, more than those with a low one (Al, Ga, In, Mg, Co and Ni): 42 of 42 pairs go the right way. This met our marks. The order within either group wasn't tested.", "Which way HfO2's phases move with more Y, Sr, Ba, Mg or Ce, against experiment: 5 of 6 go the right way. This met our marks. The wrong one is Mg's.", "Other dopants weren't checked, nor the effects of vacancies or strain.", "VASP's r²SCAN+rVV10 differs by 6% on 23 energies (of 36 meV per formula unit on average).", "In undoped crystals, on 33 energies (of 47 meV per formula unit on average), the differences from the RPA are 6% for r²SCAN+rVV10, 33% for r²SCAN, 13% for PBEsol, 35% for LDA and 50% for HSE06.", "A doped cell's stress-free phases are searched twice, the second time harder. So a lower form may remain.", "Another quasi-random arrangement of the dopants changed 84 energies between phases by 24% on average, and 28 meV per formula unit at most."], "doubts": ["Some of these results are doubtful; see the notes after them."], "energy_over_the_polar_phase_meV_per_formula_unit": {"monoclinic (P2₁/c)": {"r²SCAN+rVV10": -41.4, "r²SCAN": -57.9, "PBEsol": -53.2, "LDA": -43.1, "HSE06": -67.7, "methods_agree_on_the_sign": "yes"}, "antipolar orthorhombic (Pbca)": {"r²SCAN+rVV10": 11.7, "r²SCAN": 19.9, "PBEsol": 14.4, "LDA": 8.8, "HSE06": 23.6, "methods_agree_on_the_sign": "yes"}, "tetragonal (P4₂/nmc)": {"r²SCAN+rVV10": -13.3, "r²SCAN": -11.7, "PBEsol": -5.4, "LDA": -10.3, "HSE06": -14.2, "methods_agree_on_the_sign": "yes"}, "non-polar orthorhombic (Pbcn)": {"r²SCAN+rVV10": 24.0, "r²SCAN": -7.1, "PBEsol": 23.7, "HSE06": -24.6, "methods_agree_on_the_sign": "no among these, but there is no value in LDA"}}, "lowest_of_these": {"r²SCAN+rVV10": "monoclinic", "r²SCAN": "monoclinic", "PBEsol": "monoclinic", "LDA": "monoclinic", "HSE06": "monoclinic"}, "r²SCAN+rVV10_over_the_polar_phase_in_two_other_quasi_random_arrangements_searched_once_meV_per_formula_unit": [{"monoclinic": -42.5, "antipolar": -7.3, "tetragonal": -0.2, "Pbcn": 34.4}, {"monoclinic": -32.2, "antipolar": 20.9, "tetragonal": -16.1, "Pbcn": 29.2}], "changes": {"from": "HfO2, stress-free", "the monoclinic (P2₁/c) phase's energy over the polar phase's, in meV per formula unit": {"r²SCAN+rVV10": 2.8, "r²SCAN": 3.8, "PBEsol": 7.6, "LDA": 6.5, "HSE06": 1.6, "methods_agree_on_the_sign": "too close to tell"}, "the antipolar orthorhombic (Pbca) phase's energy over the polar phase's, in meV per formula unit": {"r²SCAN+rVV10": 31.5, "r²SCAN": 35.9, "PBEsol": 31.1, "LDA": 27.4, "HSE06": 37.0, "methods_agree_on_the_sign": "yes"}, "the tetragonal (P4₂/nmc) phase's energy over the polar phase's, in meV per formula unit": {"r²SCAN+rVV10": -94.6, "r²SCAN": -94.4, "PBEsol": -80.7, "LDA": -78.6, "HSE06": -91.4, "methods_agree_on_the_sign": "yes"}, "the non-polar orthorhombic (Pbcn) phase's energy over the polar phase's, in meV per formula unit": {"r²SCAN+rVV10": -41.9, "r²SCAN": -27.5, "PBEsol": -38.9, "HSE06": -20.5, "methods_agree_on_the_sign": "yes among these, but there is no value in LDA"}, "the polar phase's gap, in eV": {"r²SCAN+rVV10": -0.07, "r²SCAN": -0.04, "PBEsol": -0.05, "LDA": -0.08, "HSE06": -0.05, "methods_agree_on_the_sign": "yes"}, "the polar phase's last filled and first empty levels, in eV": {"HSE06": [0.02, -0.04]}}, "phases": {"polar orthorhombic (Pca2₁)": {"search": "PET-MAD relaxed 51 starts, of which 51 kept this phase, and r²SCAN+rVV10 refined 3.", "r²SCAN+rVV10": {"a_b_c_A": [5.27, 4.988, 5.017], "volume_per_cation_site_A3": 32.97, "by_element": {"Si": {"coordination": 5.3, "bond_A": 1.798, "bader_charge_e": 3.3}, "Hf": {"coordination": 6.4, "bond_A": 2.115, "bader_charge_e": 2.73}, "O": {"coordination": 3.1, "bond_A": 2.08, "bader_charge_e": -1.38}}, "mean_anion_shifts_from_fluorite_A": {"tetragonal_along_a": 0.396, "polar_along_c": 0.221, "antipolar_along_c": 0.27}, "rms_shift_from_the_pure_phase_A": 0.2}, "r²SCAN": {"a_b_c_A": [5.298, 4.997, 5.033]}, "PBEsol": {"a_b_c_A": [5.265, 4.988, 5.015]}, "LDA": {"a_b_c_A": [5.207, 4.948, 4.97]}, "gap_eV": {"r²SCAN+rVV10": 4.91, "r²SCAN": 4.94, "PBEsol": 4.33, "LDA": 4.29, "HSE06": 6.09}}, "monoclinic (P2₁/c)": {"search": "PET-MAD relaxed 91 starts, of which 91 kept this phase, and r²SCAN+rVV10 refined 7.", "r²SCAN+rVV10": {"a_b_c_A": [5.326, 5.104, 5.094], "angles_deg": [90.0, 90.0, 99.5], "volume_per_cation_site_A3": 34.14, "by_element": {"Si": {"coordination": 4.4, "bond_A": 1.724, "bader_charge_e": 3.29}, "Hf": {"coordination": 6.5, "bond_A": 2.115, "bader_charge_e": 2.72}, "O": {"coordination": 3.1, "bond_A": 2.072, "bader_charge_e": -1.38}}}, "r²SCAN": {"a_b_c_A": [5.342, 5.119, 5.108], "angles_deg": [90.0, 90.0, 99.6]}, "PBEsol": {"a_b_c_A": [5.314, 5.1, 5.106], "angles_deg": [90.0, 90.0, 99.8]}, "LDA": {"a_b_c_A": [5.26, 5.053, 5.067], "angles_deg": [90.0, 90.0, 99.7]}, "gap_eV": {"r²SCAN+rVV10": 4.72, "r²SCAN": 4.74, "PBEsol": 4.04, "LDA": 3.94, "HSE06": 5.86}, "last_filled_and_first_empty_levels'_shifts_from_the_polar_phase_eV": {"HSE06": [0.02, -0.2]}}, "antipolar orthorhombic (Pbca)": {"search": "PET-MAD relaxed 51 starts, of which 51 kept this phase, and r²SCAN+rVV10 refined 4.", "r²SCAN+rVV10": {"a_b_c_A": [5.18, 4.974, 5.043], "volume_per_cation_site_A3": 32.48, "by_element": {"Si": {"coordination": 4.7, "bond_A": 1.765, "bader_charge_e": 3.27}, "Hf": {"coordination": 6.8, "bond_A": 2.13, "bader_charge_e": 2.73}, "O": {"coordination": 3.2, "bond_A": 2.087, "bader_charge_e": -1.38}}}, "r²SCAN": {"a_b_c_A": [5.189, 4.989, 5.059]}, "PBEsol": {"a_b_c_A": [5.179, 4.975, 5.041]}, "LDA": {"a_b_c_A": [5.138, 4.932, 4.994]}, "gap_eV": {"r²SCAN+rVV10": 4.41, "r²SCAN": 4.42, "PBEsol": 3.81, "LDA": 3.79, "HSE06": 5.55}, "last_filled_and_first_empty_levels'_shifts_from_the_polar_phase_eV": {"HSE06": [0.15, -0.39]}}, "tetragonal (P4₂/nmc)": {"search": "PET-MAD relaxed 51 starts, of which 51 kept this phase, and r²SCAN+rVV10 refined 6.", "r²SCAN+rVV10": {"a_b_c_A": [5.188, 5.042, 5.026], "volume_per_cation_site_A3": 32.87, "by_element": {"Si": {"coordination": 4.0, "bond_A": 1.672, "bader_charge_e": 3.31}, "Hf": {"coordination": 6.5, "bond_A": 2.123, "bader_charge_e": 2.74}, "O": {"coordination": 3.0, "bond_A": 2.065, "bader_charge_e": -1.39}}, "rms_shift_from_the_pure_phase_A": 0.28, "share_of_Hf_and_Zr_with_eight_bonds_of_those_that_vacancies_allow": 0.6}, "r²SCAN": {"a_b_c_A": [5.212, 5.053, 5.037]}, "PBEsol": {"a_b_c_A": [5.18, 5.043, 5.025]}, "LDA": {"a_b_c_A": [5.12, 5.001, 4.985]}, "gap_eV": {"r²SCAN+rVV10": 5.05, "r²SCAN": 5.07, "PBEsol": 4.47, "LDA": 4.45, "HSE06": 6.24}, "last_filled_and_first_empty_levels'_shifts_from_the_polar_phase_eV": {"HSE06": [-0.07, 0.09]}}, "non-polar orthorhombic (Pbcn)": {"search": "PET-MAD relaxed 51 starts, of which 51 kept this phase, and r²SCAN+rVV10 refined 2.", "r²SCAN+rVV10": {"a_b_c_A": [5.624, 4.874, 5.137], "volume_per_cation_site_A3": 35.21, "by_element": {"Si": {"coordination": 5.8, "bond_A": 1.825, "bader_charge_e": 3.31}, "Hf": {"coordination": 5.8, "bond_A": 2.079, "bader_charge_e": 2.74}, "O": {"coordination": 2.8, "bond_A": 2.05, "bader_charge_e": -1.39}}}, "r²SCAN": {"a_b_c_A": [5.67, 4.868, 5.162]}, "PBEsol": {"a_b_c_A": [5.632, 4.875, 5.138]}, "gap_eV": {"r²SCAN+rVV10": 5.11, "r²SCAN": 5.0, "PBEsol": 4.47, "HSE06": 6.28}, "last_filled_and_first_empty_levels'_shifts_from_the_polar_phase_eV": {"HSE06": [-0.24, -0.04]}}}, "r²SCAN+rVV10_structure_of_the_polar_phase": {"cell_A": [[10.54, 0.0, 0.0], [0.0, 9.975, 0.0], [0.0, 0.0, 10.034]], "fractional_positions": {"Si": "0.0289 0.9865 0.0021; 0.2158 0.4975 0.2664", "Hf": "0.0171 0.0097 0.5000; 0.9901 0.2317 0.2365; 0.9795 0.2367 0.7546; 0.0254 0.5079 0.0069; 0.0085 0.5015 0.4991; 0.9879 0.7528 0.2579; 0.9840 0.7450 0.7503; 0.2373 0.0120 0.2449; 0.2283 0.0028 0.7610; 0.2736 0.2647 0.0176; 0.2629 0.2411 0.5023; 0.2294 0.5099 0.7429; 0.2722 0.7361 0.0013; 0.2592 0.7341 0.4870; 0.5081 0.0092 0.0015; 0.5105 0.0093 0.4983; 0.4902 0.2540 0.2563; 0.4777 0.2443 0.7501; 0.5268 0.5150 0.9933; 0.5176 0.5041 0.4995; 0.4861 0.7423 0.2493; 0.4766 0.7412 0.7406; 0.7327 0.0061 0.2454; 0.7245 0.0085 0.7477; 0.7663 0.2438 0.9972; 0.7687 0.2384 0.4947; 0.7430 0.5064 0.2482; 0.7377 0.5121 0.7472; 0.7718 0.7515 0.9993; 0.7617 0.7437 0.5007", "O": "0.1473 0.1491 0.1247; 0.1160 0.1429 0.3763; 0.1352 0.1434 0.6330; 0.0710 0.1030 0.8813; 0.0807 0.4076 0.1876; 0.1866 0.4098 0.4175; 0.0676 0.4046 0.6708; 0.1794 0.4013 0.9151; 0.1749 0.6128 0.1326; 0.1086 0.6268 0.3655; 0.1294 0.6448 0.6205; 0.1150 0.6466 0.8798; 0.0670 0.9105 0.1558; 0.1688 0.8941 0.4037; 0.0675 0.9058 0.6699; 0.1742 0.9061 0.9388; 0.3943 0.1254 0.1312; 0.3616 0.1039 0.3777; 0.3822 0.1043 0.6289; 0.3425 0.1221 0.8818; 0.3171 0.3772 0.1910; 0.4337 0.3356 0.4357; 0.3164 0.3454 0.6747; 0.4360 0.3486 0.9312; 0.4177 0.6356 0.1005; 0.3419 0.5983 0.3443; 0.3799 0.6051 0.6084; 0.3644 0.6054 0.8630; 0.3240 0.8536 0.1680; 0.4254 0.8361 0.4268; 0.3088 0.8395 0.6700; 0.4226 0.8540 0.9089; 0.6438 0.1435 0.1228; 0.6142 0.1426 0.3716; 0.6309 0.1468 0.6211; 0.5943 0.1389 0.8737; 0.5761 0.4100 0.1722; 0.6808 0.4040 0.4212; 0.5673 0.4119 0.6790; 0.6892 0.4107 0.9209; 0.6572 0.6402 0.1214; 0.6106 0.6394 0.3715; 0.6327 0.6427 0.6205; 0.6163 0.6530 0.8691; 0.5684 0.9074 0.1735; 0.6775 0.9084 0.4237; 0.5634 0.9063 0.6701; 0.6791 0.9134 0.9299; 0.9106 0.0941 0.0913; 0.8677 0.1040 0.3590; 0.8833 0.1042 0.6142; 0.8319 0.1365 0.8486; 0.8291 0.3389 0.1730; 0.9328 0.3375 0.4181; 0.8206 0.3481 0.6652; 0.9374 0.3475 0.9282; 0.9065 0.6144 0.1293; 0.8606 0.6092 0.3773; 0.8846 0.6093 0.6252; 0.8672 0.6160 0.8773; 0.8202 0.8408 0.1824; 0.9281 0.8432 0.4308; 0.8146 0.8406 0.6815; 0.9363 0.8673 0.9298"}}, "notes_on_the_results": {"doubts": ["The cell that is listed as tetragonal is so only on average. It has distorted with the cell's own period, and only 60% of the Hf and Zr that could have eight bonds keep them. An undistorted tetragonal phase would lie higher.", "In LDA, the Pbcn phase relaxed to a structure nearer to the tetragonal phase. It ended 0.27 Å rms from the pure tetragonal phase, with 0 atoms over 0.7 Å from its sites, and 10% of the way to the antipolar phase."]}, "run_times": ["one phase's search with PET-MAD, and its r²SCAN+rVV10 relaxations in our DFT code, 15 runs (96 atoms): 213 to 775 s each on 4 vCPUs (AMD EPYC).", "one phase's search with PET-MAD, and its r²SCAN+rVV10 relaxations in our DFT code, 5 runs (96 atoms): 185 to 500 s each on 8 vCPUs (AMD EPYC).", "tighter r²SCAN+rVV10 relaxations of the phases in our DFT code, 15 runs (96 atoms): 108 to 327 s each on 8 vCPUs (Intel Xeon).", "r²SCAN+rVV10 single points in our DFT code, with a search for lower electronic states and Bader charges (96 atoms): 918 s on 16 vCPUs (AMD EPYC).", "the phases, bands and saddle relaxed again in r²SCAN, in our DFT code, with steps from PET-MAD (96 atoms): 2,836 s on 8 vCPUs (AMD EPYC).", "tighter r²SCAN relaxations of the phases in our DFT code (96 atoms): 392 s on 8 vCPUs (Intel Xeon).", "r²SCAN single points in our DFT code, with a search for lower electronic states (96 atoms): 619 s on 16 vCPUs (AMD EPYC).", "the phases, bands and saddle relaxed again in PBEsol, in our DFT code, with steps from PET-MAD (96 atoms): 1,581 s on 8 vCPUs (AMD EPYC).", "tighter PBEsol relaxations of the phases in our DFT code (96 atoms): 279 s on 8 vCPUs (Intel Xeon).", "PBEsol single points in our DFT code, with a search for lower electronic states (96 atoms): 110 s on 16 vCPUs (AMD EPYC).", "the phases, bands and saddle relaxed again in LDA, in our DFT code, with steps from PET-MAD (96 atoms): 3,651 s on 8 vCPUs (AMD EPYC).", "tighter LDA relaxations of the phases in our DFT code (96 atoms): 211 s on 8 vCPUs (Intel Xeon).", "LDA single points in our DFT code, with a search for lower electronic states (96 atoms): 113 s on 16 vCPUs (AMD EPYC).", "HSE06 single points in our DFT code, with a search for lower electronic states (96 atoms): 75 s on one H200.", "r²SCAN+rVV10 single points in our DFT code, with a search for lower electronic states, 2 runs (96 atoms): 217 to 224 s each on 8 vCPUs (AMD EPYC).", "r²SCAN+rVV10 single points in our DFT code, with a search for lower electronic states (96 atoms): 170 s on 16 vCPUs (Intel Xeon).", "HSE06 single points in our DFT code, with a search for lower electronic states (96 atoms): 96 s on one H100."]}